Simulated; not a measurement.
{"formula": "C7H6BrCl", "space_group": "Pna2_1", "property": "relaxed structure and formation energy", "method": {"name": "r²SCAN+rVV10", "program": "dft", "known_error": "On molecular and organic crystals with hydrogen in our tests, none with a Hubbard U, it put 14 formation energies 0.1 eV per atom below their measured enthalpies, and made volumes 5% too small, on average. Its competing phases and elements may have used any of our builds. Put on one zero, their energies agreed within 0.13 meV per atom in nine of ten, but about one magnetic run in fifty ended in another state."}, "notes": ["The hull is built from a list of measured and predicted phases of these elements, in the same method. Most of those were relaxed by a learned potential and then loosely by DFT, which in a few left the potential's cell as it was.", "The formation energy leaves out zero-point energy, which matters with so much hydrogen.", "The cohesive energy is relative to free atoms, and not to free molecules.", "An organic compound can lie far above the hull and still keep, since its bonds change only over high barriers.", "The groups are judged by their atoms' distances, and leave out bonds to metals.", "A label such as C1 counts that element's sites, in the structure's order.", "Our list of phases has no other structure of this formula, so none was compared.", "In a crystal of molecules, the gap in r²SCAN+rVV10 was typically 35 to 45% narrower than by G₀W₀ in our tests."], "values": {"formation_energy_eV_per_atom": -0.058, "energy_above_hull_meV_per_atom": 147, "cohesive_energy_eV_per_atom": 4.78, "band_gap_eV": 3.73, "gap_is_direct": false, "least_direct_gap_eV": 3.79, "density_g_per_cm3": 1.9, "volume_Å3_per_atom": 11.96, "magnetic_order": "none", "covalent_groups_of_non_metals_per_formula_unit": {"C7H6BrCl": 1}, "dimensions_of_bonding": 0, "is_polar": true, "nearest_neighbours_Å": {"C–H": 1.08, "C–C": 1.39, "C–Cl": 1.84, "C–Br": 1.9}, "neighbours": {"C1": "2 H at 1.09 Å (110° apart), 1 C at 1.49 Å and 1 Cl at 1.84 Å (C–C–Cl 111°)", "C2": "2 C at 1.39 Å (122° apart) and 1 Br at 1.90 Å", "C3, C4, C6 and C7": "1 H at 1.08 to 1.09 Å and 2 C at 1.39 Å (C–C–C 119 to 121°)", "C5": "3 C (2 at 1.39 and 1 at 1.49 Å)", "H1, H2, H3, H4, H5 and H6": "1 C at 1.08 to 1.09 Å", "Br": "1 C at 1.90 Å", "Cl": "1 C at 1.84 Å"}, "lowest_mixture_of_other_formulas": [{"formula": "C", "share_of_atoms": 0.4}, {"formula": "CH4", "space_group": "I-43m", "share_of_atoms": 0.333, "formation_energy_eV_per_atom": -0.258, "structure_is_from": "the Materials Project"}, {"formula": "HBr", "space_group": "Cmc2_1", "share_of_atoms": 0.133, "formation_energy_eV_per_atom": -0.264, "structure_is_from": "the Materials Project"}, {"formula": "HCl", "space_group": "Cmc2_1", "share_of_atoms": 0.133, "formation_energy_eV_per_atom": -0.632, "structure_is_from": "the Materials Project"}], "energy_above_that_mixture_meV_per_atom": 147}, "structure": {"cell": {"a": 9.464, "b": 17.8, "c": 4.261}, "sites": [["C", "4a", 0.052, 0.1136, 0], ["C", "4a", 0.0786, 0.6336, 0.0617], ["C", "4a", 0.1238, 0.5627, 0.9713], ["C", "4a", 0.1531, 0.698, 0.9829], ["C", "4a", 0.1791, 0.1205, 0.2024], ["C", "4a", 0.2253, 0.1909, 0.3028], ["C", "4a", 0.2452, 0.5566, 0.7902], ["H", "4a", 0.0345, 0.1633, 0.8572], ["H", "4a", 0.0547, 0.0637, 0.8523], ["H", "4a", 0.0651, 0.513, 0.0375], ["H", "4a", 0.117, 0.753, 0.0558], ["H", "4a", 0.1669, 0.2409, 0.2374], ["H", "4a", 0.2198, 0.0015, 0.2144], ["Br", "4a", 0.0932, 0.3577, 0.7893], ["Cl", "4a", 0.1093, 0.8961, 0.736]], "relaxed_in": "r²SCAN+rVV10", "before_relaxation": {"source": "a measured one from the Crystallography Open Database", "space_group": "Pna2_1", "cell": {"a": 9.451, "b": 18.101, "c": 4.442}, "sites": [["C", "4a", 0.05, 0.1159, 0], ["C", "4a", 0.081, 0.6345, 0.0493], ["C", "4a", 0.127, 0.5654, 0.9596], ["C", "4a", 0.154, 0.6975, 0.9725], ["C", "4a", 0.178, 0.1222, 0.196], ["C", "4a", 0.2259, 0.1908, 0.2965], ["C", "4a", 0.2467, 0.56, 0.7804], ["H", "4a", 0.0408, 0.1611, 0.876], ["H", "4a", 0.0611, 0.0733, 0.8624], ["H", "4a", 0.0774, 0.5222, 0.0198], ["H", "4a", 0.1226, 0.7446, 0.0391], ["H", "4a", 0.1748, 0.234, 0.2427], ["H", "4a", 0.2224, 0.0128, 0.2144], ["Br", "4a", 0.0872, 0.358, 0.7808], ["Cl", "4a", 0.1081, 0.8961, 0.7234]]}}, "measured": ["Measured at 200 K: a = 9.451 Å, b = 18.101 Å and c = 4.442 Å (Manana et al., Zeitschrift für Kristallographie - New Crystal Structures, 2021; COD 8104672). The relaxed volume is 5.5% smaller. In the measured cell, the relaxed fractional coordinates put every atom but H within 0.07 Å of its measured place, and every H within 0.21 Å. A measured place of H is often rough, above all where it was found with X-rays, which hardly see H and put it too near the atom that it is bonded to."], "notes_on_the_results": {"notes": ["DFT reaches this structure both by itself and after a learned potential has taken the relaxation's first steps. No distortion of lower symmetry was looked for, except any that an order of spins or orbitals brings, so the crystal may be unstable against one.", "Its volume ends 6% smaller than in the measured structure from which it began. The calculation leaves out thermal and zero-point expansion.", "The strongest bonds, judged by their lengths, form separate C₇H₆BrCl groups, and the shortest contact between those is H–H at 2.43 Å. Between atoms other than H it is Br–Cl at 3.47 Å.", "The formation energy is relative to graphite, H₂ molecules, solid Br₂ and Cl₂ molecules.", "No moments survive from a start with parallel spins.", "The band gap is indirect, from the zone-boundary point k = (0, 0.5, 0.5) to Γ. The least direct gap lies at the zone-boundary point k = (0, 0.5, 0.5). Here k is in the reciprocal axes of the conventional cell."]}, "run_times": {"relaxation_and_ground_state": ["The learned potential PET-MAD, first guess at the structure, which DFT may not use (60 atoms): 22 s on 4 vCPUs (Intel Xeon).", "r²SCAN+rVV10 single point, 2 runs (60 atoms, 12 k-points, spin-polarised): 16 to 18 s each on 16 vCPUs (AMD EPYC).", "r²SCAN+rVV10 relaxation, 5 runs (60 atoms): from 9 s (16 k-points, 2 steps) to 61 s (72 k-points, 2 steps) on 16 vCPUs, summing to 2.5 min.", "r²SCAN+rVV10 single point with band energies, 3 runs (60 atoms, 16 k-points): from 14 s (bands at 13 k-points) to 23 s (bands at 32 k-points) on 16 vCPUs (AMD EPYC), summing to 57 s.", "Together these used 67 vCPU-minutes."]}}